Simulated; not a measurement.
{"formula": "Zr3O3N2", "space_group": "Cmcm", "property": "spin–orbit splittings at the band edges", "method": {"name": "r²SCAN with spin–orbit coupling", "program": "dft", "known_error": "In our tests on 11 semiconductors with no atom heavier than tellurium, r²SCAN's split-off energies were typically 5% under the measured ones (in Carrier and Wei, arXiv:cond-mat/0403409), while its gaps are usually too narrow, and its spin splittings have had only one test against measurement (Sakano et al., arXiv:1205.3005)."}, "notes": ["The bands, and so the gap, were made self-consistent with spin–orbit coupling, with no atom moved.", "The crystal has an inversion, which with time reversal keeps every level twofold, so no band's spins are split.", "Coordinates of k are in the reciprocal axes of the conventional cell.", "The remaining notes are on the crystal's structure and ground state.", "The gap in r²SCAN is typically 20 to 30% too narrow, by our tests."], "structure": {"cell": {"a": 4.048, "b": 10.643, "c": 10.646}, "sites": [["Zr", "4c", 0, 0.1909, 0.25], ["Zr", "8f", 0, 0.1434, 0.5577], ["O", "4c", 0, 0.753, 0.25], ["O", "8f", 0, 0.0436, 0.1156], ["N", "8f", 0, 0.2987, 0.0789]], "relaxed_in": "r²SCAN", "starting_structure": "a calculated one from the Materials Project"}, "values": {"r²SCAN_gap_without_the_coupling_eV": 3.26, "r²SCAN_gap_with_the_coupling_eV": 3.26, "valence_top_at": "near k = (0.24, 1, 0)", "conduction_bottom_at": "zone-boundary point k = (0, 1, 0)", "valence_spin_splitting_meV": 0, "valence_spin_splitting_coefficient_α_eV_Å": 0, "conduction_spin_splitting_meV": 0, "conduction_spin_splitting_coefficient_α_eV_Å": 0}, "ground_state": {"method": "r²SCAN", "program": "dft", "energy_above_hull_meV_per_atom": 7, "magnetic_order": "none"}, "notes_on_the_results": {"notes": ["Without the coupling, neither edge is a threefold level that lies clear of the other bands, so no split-off energy is given."]}, "run_times": {"this_property": ["r²SCAN+SOC single point with band energies (16 atoms, 48 k-points, with a search for the band edges over many further k-points): 18 s on 16 vCPUs (AMD EPYC)."]}}